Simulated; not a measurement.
{"step": "SiHOCH(CH3)2* → SiOCH(CH3)2* + H*", "face": "C49-TiSi₂(021)", "about": "Part of a network of reactions for the thermal atomic layer deposition of TiSi2 on itself. The slab was cut from the crystal at rev-vdW-DF2's lattice (a = 3.537, b = 13.585, c = 3.572 Å), and is 8.6 Å thick, with its lowest 56% of atoms held and Si outermost. In rev-vdW-DF2 it had the lowest surface energy, by only 0.1%, of 34 endings of 9 low-index faces that aren't polar, each in its smallest cell, at chemical potentials midway between those of the film's equilibria with its two neighbouring solids. In rev-vdW-DF2's tests of this slab with Cl, CO and an adatom, a finer k-mesh than the energies' moved an energy of adsorption by up to 0.010 eV (0.7%), a wider cell (where the site was the same) by 0.01 eV (0.8%), and more held layers by 0.04 eV (3.3%), where the percentages are of those energies' mean size. By rev-vdW-DF2's static energies this ending would take up more Si even at the film's Si-poor limit, so a lone fragment here binds to a face that would probably be partly covered. The solid TiSi2 of a cycle's reactions is the usual form, against which this one's static energy is -0.015 eV an atom in rev-vdW-DF2. The film is taken to be this form of the crystal, though it may grow in another, or be amorphous.", "method": "Plane-wave PAW DFT in our DFT code. rev-vdW-DF2 made the structures and vibrations, from starts that learned potentials proposed, and r²SCAN+rVV10, optB88-vdW and RPBE are single points on those structures. optB88-vdW is close kin to rev-vdW-DF2, so their agreement shows little, and RPBE has no dispersion, so it binds large fragments too weakly. A star marks what is adsorbed. Each fragment is alone in its cell on a clean face, where a film that grows is crowded and rough. Energies are electronic, with no zero-point energy unless they say so. The slab is Ti30Si60, with its lowest 50 atoms held, in a cell of 1.36 nm² by 27.5 Å, with a dipole correction. Its k-mesh is 2×2 shifted for structures and 3×3 for energies, which are extrapolated from a Gaussian smearing of 0.2 eV. Each energy had a search for lower electronic states. rev-vdW-DF2's also tested for a magnet, and the other methods have spin only where it found one. Wavenumbers are with the slab held still, so by the reduced mass the stretch of a bond to one of its atoms is too low, by up to about half where that atom is much the lighter. Reactants and products are each at their lowest found, and apart, from runs that aren't among those timed here. Atoms count as bonded within 1.22 times the sum of their covalent radii plus 0.1 Å, and hollows of different stacking aren't told apart.", "search": "The learned potential PET-MAD began 18 scans and 40 guesses with the bonds half made, and refined the lowest, which it also tried at 24 other places. Another learned potential climbed from 32 copies of the lowest tops. DFT tried 5 of the lowest paths, and a lower one may exist. Moves between sites and conformers are taken to be faster than the step. One calculator jumped between all these structures, which is the likely cause of any warning on its trajectory's energy.", "known_errors": ["Against 15 barriers of small molecules on Ru, Rh, Ir and NiAl, derived from measurements (three are those of functionals that match molecular beams, one of them RPBE), the mean absolute error was 0.41 eV (46% of the mean size) in rev-vdW-DF2, 0.50 (55%) in r²SCAN+rVV10, 0.35 (39%) in optB88-vdW and 0.16 (18%) in RPBE. On average rev-vdW-DF2 put the 7 from the gas 0.56 eV (77%) too low, the 5 splittings on the surface 0.29 eV (31%) too low and the 3 recombinations 0.28 eV (22%) too high. In rev-vdW-DF2, 29 differences between them of over 0.2 eV (0.87 on average) were 58% off, and 86% had the right sign. So rev-vdW-DF2 missed our pass mark (0.2 eV and 25%, with differences under 50% off and 85% right in sign). RPBE met it. Trends between faces are barely tested. No measured case had a halogen, a precursor or a large ligand, or was on Mo or a silicide.", "A random 162 steps were searched again on PET-MAD alone, about three times as hard and from another seed. In rev-vdW-DF2 its top was over 0.1 eV lower (about 14% of a typical barrier) in 24, and that much higher in 11. Only 10 of the lower ones were converged saddles that lead to the products, and those were at most 0.5 eV lower.", "As a test of the program alone, VASP made r²SCAN+rVV10 single points on the same structures for 1099 steps of smaller fragments without spin. Its barriers differed from our DFT code's by a mean 0.004 eV (0.6% of their mean size), and by at most 0.03."], "outcome": "The top is a saddle that was converged on DFT's forces, with a negative curvature along its mode. DFT relaxations from its two sides gave the structures before and after it. Those could stop at 0.05 eV/Å, so either may be a shelf and no true minimum.", "top_above_the_reactants_eV": {"rev-vdW-DF2": 0.17, "r²SCAN+rVV10": 0.18, "optB88-vdW": 0.33, "RPBE": -0.12, "range": "0.45 eV, 225% of their mean size (0.16 eV without RPBE)"}, "reaction_energy_eV": {"rev-vdW-DF2": -0.59, "r²SCAN+rVV10": -0.72, "optB88-vdW": -0.42, "RPBE": -0.98, "range": "0.56 eV, 83% of their mean size (0.30 eV without RPBE)", "signs": "agree"}, "rates": {"about": "By transition-state theory, at kT/h over the highest in free energy of the top and the two sides, with no tunnelling, diffusion or count of equivalent paths. Where two fragments meet, a constant is per site, and is to be multiplied by both coverages. The adsorbate's atoms vibrate harmonically on a rigid slab, with imaginary modes and those under 50 cm⁻¹ raised to that, which understates the entropy of what is loosely bound.", "°C": [200, 300, 400], "forward": {"rev-vdW-DF2_zero_point_change_to_the_top_eV": -0.08, "rev-vdW-DF2_prefactor_over_the_top_at_300_°C_per_s": "4.6e+13", "log10_rate_constant_per_s": {"rev-vdW-DF2": [12.6, 12.9, 13.0], "r²SCAN+rVV10": [12.6, 12.8, 13.0], "optB88-vdW": [10.9, 11.5, 11.8], "RPBE": [13.0, 13.1, 13.1], "range": [2.1, 1.6, 1.3], "range_without_RPBE": [1.7, 1.4, 1.2]}}, "backward": {"rev-vdW-DF2_zero_point_change_to_the_top_eV": -0.04, "rev-vdW-DF2_prefactor_over_the_top_at_300_°C_per_s": "5.9e+12", "log10_rate_constant_per_s": {"rev-vdW-DF2": [5.1, 6.5, 7.5], "r²SCAN+rVV10": [3.7, 5.3, 6.5], "optB88-vdW": [5.1, 6.5, 7.5], "RPBE": [1.3, 3.2, 4.6], "range": [3.8, 3.3, 2.9], "range_without_RPBE": [1.4, 1.2, 1.0]}}}, "in_rev-vdW-DF2": {"apart": {"SiHOCH(CH3)2*": "O to 1 Ti; Si to 1 Si and 2 Ti", "SiOCH(CH3)2*": "Si to 4 Si and 2 Ti", "H*": "H to 1 Si"}, "along_the_path": {"before": {"eV_against_the_top_on_the_structures_mesh": -0.14, "parting_Si12–H13_Å": 1.68, "bonded": "Si to 3 Si and 2 Ti; H to 1 Ti"}, "top": {"eV_against_the_top_on_the_structures_mesh": 0.0, "parting_Si12–H13_Å": 2.17, "bonded": "Si to 4 Si and 2 Ti; H to 1 Ti"}, "after": {"eV_against_the_top_on_the_structures_mesh": -0.37, "parting_Si12–H13_Å": 3.77, "bonded": "Si to 4 Si and 2 Ti; H to 1 Si and 1 Ti"}}, "at_the_top": {"bonds_to_the_slab_Å": {"Si12–Si(s)": [2.48, 2.67, 2.85, 2.86], "Si12–Ti(s)": [2.55, 2.77], "H13–Ti(s)": [1.79]}, "own_bonds_Å": {"C1–C5": 1.52, "C5–C7": 1.52, "C5–O11": 1.45, "O11–Si12": 1.64}, "bader_charge_e": -0.38, "bader_charges_e": {"C1": 0.02, "C5": 0.48, "C7": 0.02, "O11": -1.36, "Si12": 0.81}, "work_function_eV": {"clean": 4.95, "with_it": 4.43}, "d_band_centre_of_the_bonded_atoms_when_clean_eV": 1.01, "largest_move_of_a_slab_atom_Å": 0.18, "wavenumbers_cm-1": "629i 32 50 67 97 108 172 219 236 245 282 357 397 485 588 673 848 899 912 972 1101 1119 1150 1322 1330 1349 1364 1426 1428 1439 1449 1486 2934 2936 2943 3000 3008 3017 3021", "structure_Å": "C1 0.00 0.00 3.29; H2 0.81 0.74 3.24; H3 0.17 -0.64 4.17; H4 0.05 -0.64 2.40; C5 -1.36 0.68 3.41; H6 -1.37 1.30 4.32; C7 -2.52 -0.30 3.45; H8 -3.48 0.23 3.48; H9 -2.51 -0.96 2.56; H10 -2.44 -0.93 4.34; O11 -1.55 1.64 2.34; Si12 -1.54 1.48 0.71; H13 0.61 1.15 0.64; Si(s) -2.26 0.95 -2.01; Ti(s) 0.23 1.21 -1.11; Ti(s) -2.36 3.46 -1.04; Si(s) -1.53 -0.76 -0.37; Si(s) -3.99 1.49 -0.33; Si(s) 0.10 3.71 0.04"}}, "notes": ["In RPBE the top lies below the reactants or the products, so the barrier is only the rise to the higher of those."], "notes_on_the_results": {"doubts": ["SiHOCH(CH3)2* moves an atom of the slab by 1.03 Å, so it doesn't simply lie on the face as that was cut."]}, "run_times": ["a search for a fragment's poses with the learned potential PET-MAD (103 atoms): 1,636 s on 16 vCPUs (Intel Xeon).", "a search for a step's saddles with the learned potential PET-MAD (103 atoms): 1,022 s on 16 vCPUs (Intel Xeon).", "rev-vdW-DF2 search for a saddle and its ends in our DFT code, with the learned potential PET-MAD choosing the steps, 2 runs (103 atoms): 525 to 1,408 s each on 16 vCPUs (Intel Xeon).", "rev-vdW-DF2 relaxation of a slab in our DFT code (90 atoms): 52 s on 16 vCPUs (Intel Xeon).", "rev-vdW-DF2 single point on a slab in our DFT code, with a search for lower electronic states, 3 runs (90 to 103 atoms): 22 to 581 s each on 16 vCPUs (AMD EPYC, Intel Xeon).", "r²SCAN+rVV10 single point on a slab in our DFT code, with a search for lower electronic states, 2 runs (90 to 103 atoms): 124 to 258 s each on 16 vCPUs (AMD EPYC).", "optB88-vdW single point on a slab in our DFT code, with a search for lower electronic states, 2 runs (90 to 103 atoms): 68 to 138 s each on 16 vCPUs (Intel Xeon).", "RPBE single point on a slab in our DFT code, with a search for lower electronic states, 2 runs (90 to 103 atoms): 38 to 99 s each on 16 vCPUs (AMD EPYC, Intel Xeon).", "searches for saddles and their ends with a learned potential, and not DFT (103 atoms): 18 s on one shared H100.", "rev-vdW-DF2 force constants of an adsorbate by finite differences in our DFT code, 3 runs (103 atoms): 493 to 2,056 s each on 16 vCPUs (AMD EPYC, Intel Xeon)."]}